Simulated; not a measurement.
{"formula": "CdCr4Se8", "space_group": "F-43m", "property": "band gap", "method": {"name": "HSE06, without phonons or spin–orbit coupling", "program": "dft", "known_error": "In our tests HSE06 left no gap in two magnets that are measured to have one of about 1 eV or more."}, "notes": ["The calculation keeps the crystal's symmetry, so it could miss a gap that needs orbitals or charges to order, or atoms to pair.", "The remaining notes are on the crystal's structure and ground state.", "Without a U, r²SCAN can turn an insulating sulfide or selenide with moments into a metal, as r²SCAN did GaV₄S₈ in our tests, though most such metals had no gap in HSE06 either.", "r²SCAN can give a metal moments that are too large, or that the real one lacks, and can choose the wrong order."], "structure": {"cell": {"a": 10.527}, "sites": [["Cd", "4a", 0, 0, 0], ["Cr", "16e", 0.382, 0.382, 0.382], ["Se", "16e", 0.14, 0.14, 0.14], ["Se", "16e", 0.6194, 0.6194, 0.6194]], "relaxed_in": "r²SCAN", "starting_structure": "a calculated one from the Alexandria database"}, "values": {"band_gap_eV": 0.0}, "ground_state": {"method": "r²SCAN", "program": "dft", "energy_above_hull_meV_per_atom": 43, "band_gap_eV": 0.0, "magnetic_order": "ferromagnetic"}, "notes_on_the_results": {"notes": ["It isn't counted as a half-metal in HSE06: the minority spin has a gap of 2.14 eV, but the Fermi level lies at or beyond its lower edge."]}, "run_times": {"this_property": ["HSE06 single point (13 atoms, 4×4×4 k-mesh, spin-polarised): 55 s on 16 vCPUs (AMD EPYC).", "HSE06 single point (13 atoms, 4×4×4 k-mesh, spin-polarised): 57 s on 32 vCPUs (AMD EPYC).", "PBEsol+U single point, 6 runs (13 atoms, 2×2×2 k-mesh, spin-polarised): 5 to 21 s each on 4 vCPUs, summing to 82 s.", "PBEsol+U search for the lowest filling of the orbitals (13 atoms, 2×2×2 k-mesh, spin-polarised, light settings): 6 s on 4 vCPUs (AMD EPYC 9R45).", "Together these used 51 vCPU-minutes."]}}